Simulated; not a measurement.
{"series": "Ions by the loss of NEt2 from AlMeₙ(NEt2), in the gas", "what_changes": "the number of Me ligands, n", "about": "These values are gathered from the members' own records, and the series may have further members that aren't given here. A pair of members is compared in the methods that have both. The methods disagree on it if two put it in opposite orders, each by more than any stated margin, and it's otherwise too close to tell if one is within that margin. Signs are counted likewise. A percentage is null where the mean size is within the margin. Agreement between methods doesn't show that they're right.", "quantities": [{"quantity": "the threshold at 0 K of dissociative attachment, with the electron on what is lost, in eV", "methods_and_checks": ["A threshold is the least energy that an electron has to bring for the parts at rest, with no barrier or resonance calculated, and a negative one means that the step gives out energy. Single points in PySCF, in a triple-zeta basis with diffuse functions (quadruple zeta for CCSD(T)), on ωB97X-D3(BJ) structures, with a shared spin–orbit shift and, unless the value is vertical, zero-point energy. A member may never have been made. Each ion has the lowest form that any start reached. Other isomers weren't searched for, and may lie lower. Thresholds of attachment aren't checked against measurements."], "members": [{"member": "e⁻ + Al(NEt2) → Al + NEt2⁻", "ωB97M-V": 3.08, "PBE0-D3(BJ)": 2.97, "r²SCAN-D4": 2.88, "B2GP-PLYP-D3(BJ)": 3.04, "CCSD(T)": 3.0}, {"member": "e⁻ + AlMe(NEt2) → AlMe + NEt2⁻", "ωB97M-V": 1.5, "PBE0-D3(BJ)": 1.77, "r²SCAN-D4": 1.84, "B2GP-PLYP-D3(BJ)": 1.73, "CCSD(T)": 1.63}, {"member": "e⁻ + AlMe2(NEt2) → AlMe2 + NEt2⁻", "ωB97M-V": 3.44, "PBE0-D3(BJ)": 3.22, "r²SCAN-D4": 3.12, "B2GP-PLYP-D3(BJ)": 3.37, "CCSD(T)": 3.39}], "agreement": {"margin": 0.05, "all methods": {"on_each_member's_sign": {"agree": 3, "disagree": 0}, "on_each_pair's_order": {"agree": 3, "disagree": 0}}, "PBE0-D3(BJ) against ωB97M-V": {"on_each_member's_sign": {"agree": 3, "disagree": 0}, "on_each_pair's_order": {"agree": 3, "disagree": 0}, "mean_difference": -0.02, "mean_absolute_difference_as_percent_of_the_mean_size": 7.5, "mean_absolute_difference_in_changes_between_members_as_percent_of_their_mean_size": 25.3}, "r²SCAN-D4 against ωB97M-V": {"on_each_member's_sign": {"agree": 3, "disagree": 0}, "on_each_pair's_order": {"agree": 3, "disagree": 0}, "mean_difference": -0.06, "mean_absolute_difference_as_percent_of_the_mean_size": 10.7, "mean_absolute_difference_in_changes_between_members_as_percent_of_their_mean_size": 34.0}, "B2GP-PLYP-D3(BJ) against ωB97M-V": {"on_each_member's_sign": {"agree": 3, "disagree": 0}, "on_each_pair's_order": {"agree": 3, "disagree": 0}, "mean_difference": 0.04, "mean_absolute_difference_as_percent_of_the_mean_size": 4.2, "mean_absolute_difference_in_changes_between_members_as_percent_of_their_mean_size": 15.5}, "CCSD(T) against ωB97M-V": {"on_each_member's_sign": {"agree": 3, "disagree": 0}, "on_each_pair's_order": {"agree": 3, "disagree": 0}, "mean_difference": 0.0, "mean_absolute_difference_as_percent_of_the_mean_size": 3.2, "mean_absolute_difference_in_changes_between_members_as_percent_of_their_mean_size": 10.8}}}, {"quantity": "the threshold at 0 K of dissociative ionisation, in eV", "methods_and_checks": ["A threshold is the least energy that an electron has to bring for the parts at rest, with no barrier or resonance calculated, and a negative one means that the step gives out energy. Single points in PySCF, in a triple-zeta basis with diffuse functions (quadruple zeta for CCSD(T)), on ωB97X-D3(BJ) structures, with a shared spin–orbit shift and, unless the value is vertical, zero-point energy. A member may never have been made. Each ion has the lowest form that any start reached. Other isomers weren't searched for, and may lie lower. The check that follows covers only the members that are marked as within it. On 16 measured thresholds of dissociative ionisation (of halomethanes, three hydrides and three carbonyls), ωB97M-V is off by a mean of 0.25 eV (2.1%), which passes the limit of 3% that was set beforehand, as do its trends."], "members": [{"member": "e⁻ + Al(NEt2) → Al⁺ + NEt2 + 2 e⁻", "ωB97M-V": 9.39, "PBE0-D3(BJ)": 9.64, "r²SCAN-D4": 9.64, "B2GP-PLYP-D3(BJ)": 9.59, "CCSD(T)": 9.7}, {"member": "e⁻ + AlMe(NEt2) → AlMe⁺ + NEt2 + 2 e⁻", "ωB97M-V": 9.9, "PBE0-D3(BJ)": 10.0, "r²SCAN-D4": 9.99, "B2GP-PLYP-D3(BJ)": 10.07, "CCSD(T)": 10.21}, {"member": "e⁻ + AlMe2(NEt2) → AlMe2⁺ + NEt2 + 2 e⁻", "ωB97M-V": 10.1, "PBE0-D3(BJ)": 10.0, "r²SCAN-D4": 9.98, "B2GP-PLYP-D3(BJ)": 10.15, "CCSD(T)": 10.29}], "agreement": {"margin": 0.05, "all methods": {"on_each_member's_sign": {"agree": 3, "disagree": 0}, "on_each_pair's_order": {"agree": 2, "disagree": 0, "too_close_to_tell": 1}}, "PBE0-D3(BJ) against ωB97M-V": {"on_each_member's_sign": {"agree": 3, "disagree": 0}, "on_each_pair's_order": {"agree": 2, "disagree": 0, "too_close_to_tell": 1}, "mean_difference": 0.0833, "mean_absolute_difference_as_percent_of_the_mean_size": 1.5, "mean_absolute_difference_in_changes_between_members_as_percent_of_their_mean_size": 49.3}, "r²SCAN-D4 against ωB97M-V": {"on_each_member's_sign": {"agree": 3, "disagree": 0}, "on_each_pair's_order": {"agree": 2, "disagree": 0, "too_close_to_tell": 1}, "mean_difference": 0.0733, "mean_absolute_difference_as_percent_of_the_mean_size": 1.6, "mean_absolute_difference_in_changes_between_members_as_percent_of_their_mean_size": 52.1}, "B2GP-PLYP-D3(BJ) against ωB97M-V": {"on_each_member's_sign": {"agree": 3, "disagree": 0}, "on_each_pair's_order": {"agree": 3, "disagree": 0}, "mean_difference": 0.14, "mean_absolute_difference_as_percent_of_the_mean_size": 1.4, "mean_absolute_difference_in_changes_between_members_as_percent_of_their_mean_size": 21.1}, "CCSD(T) against ωB97M-V": {"on_each_member's_sign": {"agree": 3, "disagree": 0}, "on_each_pair's_order": {"agree": 3, "disagree": 0}, "mean_difference": 0.27, "mean_absolute_difference_as_percent_of_the_mean_size": 2.8, "mean_absolute_difference_in_changes_between_members_as_percent_of_their_mean_size": 16.9}}}, {"quantity": "the threshold at 0 K of dissociative attachment, with the electron on what remains, in eV", "methods_and_checks": ["A threshold is the least energy that an electron has to bring for the parts at rest, with no barrier or resonance calculated, and a negative one means that the step gives out energy. Single points in PySCF, in a triple-zeta basis with diffuse functions (quadruple zeta for CCSD(T)), on ωB97X-D3(BJ) structures, with a shared spin–orbit shift and, unless the value is vertical, zero-point energy. A member may never have been made. Each ion has the lowest form that any start reached. Other isomers weren't searched for, and may lie lower. Thresholds of attachment aren't checked against measurements."], "members": [{"member": "e⁻ + Al(NEt2) → Al⁻ + NEt2", "ωB97M-V": 3.42, "PBE0-D3(BJ)": 3.05, "r²SCAN-D4": 2.89, "B2GP-PLYP-D3(BJ)": 3.41, "CCSD(T)": 3.3}, {"member": "e⁻ + AlMe2(NEt2) → AlMe2⁻ + NEt2", "ωB97M-V": 3.17, "PBE0-D3(BJ)": 3.03, "r²SCAN-D4": 3.0, "B2GP-PLYP-D3(BJ)": 3.24, "CCSD(T)": 3.14}], "agreement": {"margin": 0.05, "all methods": {"on_each_member's_sign": {"agree": 2, "disagree": 0}, "on_each_pair's_order": {"agree": 0, "disagree": 1}}, "PBE0-D3(BJ) against ωB97M-V": {"on_each_member's_sign": {"agree": 2, "disagree": 0}, "on_each_pair's_order": {"agree": 0, "disagree": 0, "too_close_to_tell": 1}, "mean_difference": -0.255, "mean_absolute_difference_as_percent_of_the_mean_size": 7.7, "mean_absolute_difference_in_changes_between_members_as_percent_of_their_mean_size": 92.0}, "r²SCAN-D4 against ωB97M-V": {"on_each_member's_sign": {"agree": 2, "disagree": 0}, "on_each_pair's_order": {"agree": 0, "disagree": 1}, "mean_difference": -0.35, "mean_absolute_difference_as_percent_of_the_mean_size": 10.6, "mean_absolute_difference_in_changes_between_members_as_percent_of_their_mean_size": 144.0}, "B2GP-PLYP-D3(BJ) against ωB97M-V": {"on_each_member's_sign": {"agree": 2, "disagree": 0}, "on_each_pair's_order": {"agree": 1, "disagree": 0}, "mean_difference": 0.03, "mean_absolute_difference_as_percent_of_the_mean_size": 1.2, "mean_absolute_difference_in_changes_between_members_as_percent_of_their_mean_size": 32.0}, "CCSD(T) against ωB97M-V": {"on_each_member's_sign": {"agree": 2, "disagree": 0}, "on_each_pair's_order": {"agree": 1, "disagree": 0}, "mean_difference": -0.075, "mean_absolute_difference_as_percent_of_the_mean_size": 2.3, "mean_absolute_difference_in_changes_between_members_as_percent_of_their_mean_size": 36.0}}}]}